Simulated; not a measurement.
{"formula": "AuGeTeO6", "space_group": "C2/c", "property": "orbital make-up of the electronic states", "method": {"name": "r²SCAN, with Löwdin's projections of the states", "program": "our DFT code", "known_error": "In our tests on 61 crystals, our DFT code and VASP agreed within 0.05 eV on a centre and 1 point on a share nine times in ten, but another choice of orbitals often changes a share by 10 to 60% of itself, and typically moves a centre by 0.1 eV, or by 0.3 for an early metal's d and 0.7 for a metal's p."}, "notes": ["Our DFT code projects the states on free atoms' orbitals, made orthogonal by Löwdin's method, and our own script averages over energy, so counts and shares are approximate.", "A shell's centre is the mean energy of the middle 80% of its filled states, over all its element's atoms, and its marks are the means around their 10% and 90% points. Its count includes its share of the bonds, so a formally empty shell has one too.", "What a shell has below the lowest energy that is counted, as in the 2s bands of N, O and F, is left out, so its count can be short.", "Energies are from the valence-band top, and states are counted down to −12 eV, or −17 for Ge 4s and Te 5s. A shell may have gaps between its marks, so its centre is a mean and needn't be a level. Weight in a distant band can pull a mark far out, and the centre too.", "The shares of the highest filled and the lowest empty state are means over any states that are degenerate with them. Those within 0.3 eV can differ, since a flatter band nearby can outweigh that state.", "The rest of the states lies in shells that aren't named, such as most elements' outer s, or in no orbital, as between the atoms. Most metals' empty p shells aren't projected on, so their neighbours' counts and shares take in part of that weight.", "These states are calculated without spin–orbit coupling, which would split Au 5d and Te 5p.", "The remaining notes are on the crystal's structure and ground state.", "r²SCAN can choose the wrong magnetic order, or give one to a crystal that really has none."], "caution": "The crystal's structure or ground state is in some doubt; see the notes after the results.", "values": {"filled_shells": {"Au 5d": {"electrons_per_atom": 9.2, "centre_eV": -2.7, "lower_mark_eV": -5.4, "upper_mark_eV": -1.0}, "Ge 4s": {"electrons_per_atom": 0.6, "centre_eV": -9.03, "lower_mark_eV": -11.5, "upper_mark_eV": -6.8}, "Ge 4p": {"electrons_per_atom": 0.9, "centre_eV": -5.96, "lower_mark_eV": -7.6, "upper_mark_eV": -3.5}, "Te 5s": {"electrons_per_atom": 0.8, "centre_eV": -11.04, "lower_mark_eV": -11.7, "upper_mark_eV": -8.1}, "Te 5p": {"electrons_per_atom": 1.3, "centre_eV": -6.71, "lower_mark_eV": -7.7, "upper_mark_eV": -4.0}, "O 2p": {"electrons_per_atom": 5.0, "centre_eV": -4.08, "lower_mark_eV": -7.7, "upper_mark_eV": -1.7}}, "shares_within_0.3_eV_of_the_valence_band_top_percent": {"O 2p": 45, "Au 5d": 44, "Ge 4p": 1, "Te 5p": 1, "the rest": 9}, "shares_within_0.3_eV_of_the_conduction_band_bottom_percent": {"Au 5d": 52, "O 2p": 36, "Te 5s": 1, "Ge 4p": 1, "Te 5p": 1, "Ge 4s": 1, "the rest": 8}, "shares_of_the_highest_filled_state_percent": {"O 2p": 51, "Au 5d": 41, "Te 5s": 1, "the rest": 7}, "shares_of_the_lowest_empty_state_percent": {"Au 5d": 55, "O 2p": 32, "Ge 4p": 2, "Te 5s": 1, "Te 5p": 1, "the rest": 10}}, "structure": {"cell": {"a": 5.017, "b": 8.961, "c": 9.847, "beta": 92.8}, "sites": [["Au", "4a", 0, 0, 0], ["Ge", "4e", 0, 0.2886, 0.25], ["Te", "4e", 0, 0.6208, 0.25], ["O", "8f", 0.1426, 0.4538, 0.3558], ["O", "8f", 0.1904, 0.1426, 0.3625], ["O", "8f", 0.2044, 0.2357, 0.8528]], "relaxed_in": "r²SCAN", "starting_structure": "a calculated one from the Alexandria database"}, "ground_state": {"method": "r²SCAN", "program": "our DFT code", "energy_above_hull_meV_per_atom": 72, "magnetic_order": "antiferromagnetic"}, "notes_on_the_results": {"notes": ["The remaining notes are on the crystal's structure and ground state.", "The crystal's relaxation began in space group P-31c with 18 atoms in the primitive cell, and didn't keep that symmetry.", "Against the structure on which the magnetic orders were first compared, the lowest one's relaxation strains the crystal by up to 3.0% and shifts atoms by up to 0.46 Å.", "Without a U, the gap in r²SCAN of a compound with moments on an open d shell can be several times too narrow."]}, "run_times": {"this_property": ["Our DFT code, r²SCAN single point with density of states (36 atoms, 72 k-points, 462-point k-mesh for the density of states, spin-polarised): 3.0 min on 16 vCPUs (AMD EPYC)."]}}